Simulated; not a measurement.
{"material": "amorphous SiO₂/largely crystalline HfO₂ with an oxide layer of 75% Ta and 25% Sn", "family": "dipole layers between amorphous silica and largely crystalline hafnia", "design": {"dopant": "Ta", "codopant": "Sn", "share": 25}, "added_cations_1e14_per_cm2": {"Sn": 1.81, "Ta": 5.44}, "method": "Learned potentials made this structure. NEP89 quenched the two films, and PET-MAD relaxed them, and then, with every mass set to 25 u, melted the middle of the stack at 5000 K, held it at 3200 K for 4.5 ps, cooled it to 1400 K in 9 ps and then to 100 K, and relaxed it. r²SCAN at 500 eV (PAW, Γ point, dipole correction) then relaxed it for up to 12 steps, towards 0.12 eV/Å. Atoms tagged 0 stayed where the potentials put them, and those tagged 2 moved as one body. The undoped stacks' and crystalline oxides' values were calculated beforehand in the DFT code, with the same PAW files. A threshold shift is the vacuum step of a blank, which is the same stack with a layer of HfO₂, less this stack's.", "check_against_measurements": "This method missed its check: for six elements, differences between mean shifts were 0.32 V off, where 0.25 was allowed and predicting no change gives 0.44. That supports a large change's direction, and not its size. The other quantities are unchecked. No measured shift was compared for Sn.", "limits": "There is no silicon channel, gate metal or fixed charge, and the layer was put at the interface by hand. The potentials have no explicit long-range electrostatics. PET-MAD's energies favour large dipoles more than r²SCAN's do, so it probably exaggerates differences between layers. The slab's free faces can set its gap. The melt's height is fixed by an assumed volume for each oxide, which the added thickness mostly repeats.", "note": "This is one small glass. Its step scatters from glass to glass by 0.6 to 1.2 V, depending on the layer, so only the mean of many is a prediction. A state's shares are as the DFT code divides it among the atoms, and another division would give other shares.", "zero_of_the_shifts": "The blank only adds HfO₂ to HfO₂, which should shift nothing, yet its vacuum step lies 0.26 ± 0.05 V from that of the stack with no layer, for an unknown cause. So the zero of these shifts is unsure by about that much, and those from the blank were mostly more negative than the measured ones. This layer's mean shift is negative from the blank and positive from the stack with no layer, so the calculation doesn't show which way it moves a threshold.", "threshold_shift_of_all_cells_V": {"mean": -0.155, "standard_error": 0.073, "cells": 118, "mean_from_the_stack_with_no_layer": 0.145}, "left_out_of_the_mean_because": "the gap was under 0.2 eV", "r2SCAN": {"vacuum_step_hafnia_less_silica_eV": -1.315, "slab_gap_eV": 0.014, "highest_filled_state_shares": {"Si": 0.03, "O": 0.51, "Hf": 0.0, "Ta": 0.0, "Sn": 0.46}, "lowest_empty_state_shares": {"Si": 0.0, "O": 0.95, "Hf": 0.03, "Ta": 0.01, "Sn": 0.01}, "threshold_shift_V": -0.602, "largest_force_left_eV_per_angstrom": 0.101, "dopants": {"Sn": {"effective_coordination_number": 3.15, "oxygen_bond_angstrom": 1.979, "share_of_its_oxygens_on_Si": 0.71, "share_of_its_oxygens_on_Hf": 0.14}, "Ta": {"effective_coordination_number": 4.89, "oxygen_bond_angstrom": 1.945, "share_of_its_oxygens_on_Si": 0.17, "share_of_its_oxygens_on_Hf": 0.79}}, "Si_O_Si_bridges": 41, "oxygens_on_one_Si": 14, "O_O_bonds": 0}, "structure_from_the_learned_potentials": {"cell_angstrom": [10.5, 10.5, 30.0], "elements": "Si Si O O Si O Si O O O O O Si O O O Si O O O O Si O O Si O O O O O Si O O O O O O Si O O Si O O O Si O O O O O O Si O Si O O O Si O Si Si O Si Si Si Si Si O Si O Si O O O O Hf O Hf O O Hf O O Hf Hf Hf O Hf Hf O Hf O O O O O O O O Hf Hf O O O Hf Hf O Hf O O O O O Hf O O Hf Hf O O O Hf O O O O O Hf O O O Hf Hf O O O O Hf Hf Hf O O O O Ta O O Sn O Sn O O O O Ta O O Ta O O O O Ta O O Ta O O O O Ta", "tags": "111011001010100101001111001110011000111011100111001000000111101000000110222122221111121121111222212122212212221121122211112111211122212211212121111111111111111111111111111", "positions_angstrom": [[10.436, 7.747, 11.331], [0.247, 4.804, 11.391], [9.389, 7.741, 10.115], [8.092, 8.083, 7.927], [0.19, 2.707, 9.254], [9.494, 7.785, 12.63], [3.524, 4.917, 7.952], [3.116, 3.634, 7.008], [1.618, 10.231, 13.471], [4.098, 6.416, 5.461], [6.799, 0.593, 13.776], [0.769, 2.7, 6.032], [2.243, 6.296, 15.44], [2.774, 8.664, 6.431], [2.64, 6.227, 7.594], [7.61, 1.406, 9.883], [5.498, 5.743, 6.093], [1.106, 4.116, 12.601], [1.29, 6.825, 5.505], [4.812, 10.078, 6.025], [5.037, 7.136, 12.744], [4.901, 3.643, 10.303], [0.747, 6.351, 11.324], [2.676, 0.448, 11.08], [6.309, 0.128, 6.219], [5.06, 5.32, 7.6], [4.389, 4.441, 14.369], [4.134, 9.292, 14.148], [3.738, 4.474, 9.491], [6.863, 2.955, 7.662], [2.055, 2.389, 6.988], [5.18, 2.187, 9.489], [2.861, 6.758, 13.991], [10.346, 6.828, 7.846], [1.585, 2.335, 8.546], [8.13, 5.674, 8.94], [9.232, 9.718, 14.265], [8.706, 1.138, 11.055], [4.735, 0.391, 16.033], [6.619, 6.899, 6.037], [7.874, 1.854, 13.863], [10.089, 1.606, 10.291], [7.178, 6.456, 11.497], [3.594, 10.123, 8.46], [2.75, 7.057, 6.2], [0.611, 4.07, 10.006], [6.433, 4.255, 10.368], [1.312, 9.929, 16.149], [6.418, 1.572, 5.46], [9.166, 7.465, 5.605], [9.016, 1.707, 14.969], [3.431, 10.082, 6.854], [10.021, 4.987, 6.094], [7.791, 7.989, 6.32], [2.642, 0.963, 6.49], [6.151, 4.342, 5.486], [6.517, 0.387, 7.804], [6.612, 6.912, 12.953], [0.746, 9.114, 11.173], [3.751, 7.927, 13.29], [1.981, 9.813, 11.972], [9.66, 3.036, 8.015], [7.713, 5.252, 10.536], [9.029, 7.041, 8.766], [10.364, 6.546, 6.235], [6.956, 3.012, 6.029], [6.589, 1.735, 8.69], [8.534, 3.008, 5.633], [9.867, 3.431, 6.44], [3.216, 1.875, 13.788], [8.634, 9.121, 12.953], [7.341, 9.453, 5.766], [5.916, 7.43, 24.534], [8.308, 9.179, 22.527], [3.108, 0.429, 24.482], [2.733, 0.446, 15.003], [5.587, 2.18, 22.723], [9.725, 0.426, 23.012], [5.915, 0.43, 24.534], [3.058, 9.181, 22.525], [3.282, 5.709, 20.419], [1.989, 2.147, 18.865], [7.106, 7.565, 17.952], [3.404, 1.901, 20.351], [0.506, 0.754, 19.257], [7.059, 9.179, 24.112], [0.964, 9.331, 19.045], [2.644, 8.946, 20.333], [4.474, 7.43, 23.008], [2.07, 4.669, 15.563], [1.48, 8.257, 17.291], [1.71, 7.029, 20.294], [0.903, 7.112, 15.709], [5.587, 5.679, 22.722], [3.058, 2.181, 22.525], [0.666, 0.426, 24.538], [3.058, 5.683, 22.525], [10.155, 1.192, 17.576], [8.356, 3.931, 24.486], [7.666, 5.707, 20.573], [1.811, 5.677, 24.112], [5.915, 3.931, 24.536], [0.336, 9.178, 22.724], [7.007, 3.184, 14.199], [7.06, 5.679, 24.113], [1.811, 2.178, 24.112], [3.197, 6.959, 16.62], [7.06, 2.179, 24.113], [0.666, 3.928, 24.54], [3.106, 3.93, 24.48], [4.808, 2.081, 18.853], [7.687, 1.812, 18.591], [8.308, 2.181, 22.528], [6.548, 9.415, 20.492], [8.394, 9.297, 19.635], [3.108, 7.43, 24.484], [9.723, 7.427, 23.013], [4.474, 3.931, 23.008], [6.983, 0.854, 20.931], [9.307, 4.033, 20.828], [4.154, 3.842, 20.874], [5.355, 4.081, 18.399], [0.336, 5.678, 22.726], [4.934, 5.978, 19.139], [7.308, 10.448, 16.318], [4.1, 7.561, 20.985], [0.335, 2.178, 22.727], [5.083, 7.456, 17.622], [1.573, 4.565, 20.355], [1.988, 0.412, 20.697], [0.667, 7.428, 24.537], [1.812, 9.176, 24.111], [9.723, 3.927, 23.013], [6.786, 7.438, 20.803], [8.357, 7.43, 24.487], [8.357, 0.428, 24.485], [9.639, 1.16, 20.634], [6.082, 0.98, 17.666], [4.475, 0.431, 23.009], [9.65, 0.08, 16.022], [5.586, 9.18, 22.722], [6.781, 3.902, 20.018], [8.308, 5.682, 22.527], [4.443, 0.192, 20.899], [5.986, 9.827, 15.042], [3.345, 4.272, 18.092], [0.382, 4.304, 18.063], [4.428, 10.329, 10.268], [9.078, 4.749, 11.331], [2.941, 3.665, 13.221], [3.021, 8.514, 11.981], [5.774, 9.745, 18.667], [4.272, 3.485, 11.75], [8.66, 5.778, 18.869], [0.153, 5.606, 19.695], [7.125, 8.466, 13.311], [3.364, 8.55, 18.459], [8.044, 2.258, 20.354], [8.461, 2.068, 12.344], [6.858, 5.874, 14.165], [5.694, 5.504, 16.795], [9.561, 6.918, 20.798], [6.0, 4.441, 15.19], [0.231, 6.931, 18.293], [5.764, 8.162, 15.836], [8.824, 7.855, 18.518], [5.966, 3.044, 16.697], [2.038, 2.004, 16.152], [8.611, 10.106, 11.625], [9.555, 8.806, 17.073], [1.852, 3.487, 17.278]]}, "structure_after_r2SCAN": {"cell_angstrom": [10.5, 10.5, 30.0], "elements": "Si Si O O Si O Si O O O O O Si O O O Si O O O O Si O O Si O O O O O Si O O O O O O Si O O Si O O O Si O O O O O O Si O Si O O O Si O Si Si O Si Si Si Si Si O Si O Si O O O O Hf O Hf O O Hf O O Hf Hf Hf O Hf Hf O Hf O O O O O O O O Hf Hf O O O Hf Hf O Hf O O O O O Hf O O Hf Hf O O O Hf O O O O O Hf O O O Hf Hf O O O O Hf Hf Hf O O O O Ta O O Sn O Sn O O O O Ta O O Ta O O O O Ta O O Ta O O O O Ta", "tags": "111011001010100101001111001110011000111011100111001000000111101000000110222122221111121121111222212122212212221121122211112111211122212211212121111111111111111111111111111", "positions_angstrom": [[10.423, 7.832, 11.3], [0.222, 4.899, 11.341], [9.339, 7.759, 10.124], [8.092, 8.083, 7.927], [0.202, 2.772, 9.245], [9.547, 7.941, 12.638], [3.524, 4.917, 7.952], [3.116, 3.634, 7.008], [1.525, 10.37, 13.346], [4.098, 6.416, 5.461], [6.658, 0.798, 13.633], [0.769, 2.7, 6.032], [2.064, 6.62, 15.306], [2.774, 8.664, 6.431], [2.64, 6.227, 7.594], [7.608, 1.418, 9.864], [5.498, 5.743, 6.093], [1.075, 4.197, 12.545], [1.29, 6.825, 5.505], [4.812, 10.078, 6.025], [4.955, 7.32, 12.686], [4.921, 3.691, 10.289], [0.743, 6.442, 11.295], [2.521, 0.689, 10.952], [6.309, 0.128, 6.219], [5.06, 5.32, 7.6], [4.206, 4.726, 14.316], [4.05, 9.52, 14.05], [3.734, 4.479, 9.491], [6.863, 2.955, 7.662], [2.055, 2.389, 6.988], [5.16, 2.181, 9.494], [2.67, 7.104, 13.852], [10.346, 6.828, 7.846], [1.585, 2.335, 8.546], [8.13, 5.674, 8.94], [9.089, 9.87, 14.282], [8.703, 1.258, 11.046], [4.602, 0.636, 15.905], [6.619, 6.899, 6.037], [7.69, 2.09, 13.734], [10.098, 1.713, 10.322], [7.088, 6.513, 11.438], [3.594, 10.123, 8.46], [2.75, 7.057, 6.2], [0.596, 4.168, 9.952], [6.454, 4.254, 10.332], [1.141, 10.25, 16.04], [6.418, 1.572, 5.46], [9.166, 7.465, 5.605], [8.827, 1.96, 14.847], [3.431, 10.082, 6.854], [10.021, 4.987, 6.094], [7.791, 7.989, 6.32], [2.642, 0.963, 6.49], [6.151, 4.342, 5.486], [6.517, 0.387, 7.804], [6.537, 7.072, 12.861], [0.741, 9.186, 11.047], [3.686, 8.172, 13.17], [1.894, 9.99, 11.846], [9.66, 3.036, 8.015], [7.694, 5.301, 10.522], [9.029, 7.041, 8.766], [10.364, 6.546, 6.235], [6.956, 3.012, 6.029], [6.589, 1.735, 8.69], [8.534, 3.008, 5.633], [9.867, 3.431, 6.44], [3.17, 1.991, 13.625], [8.624, 9.239, 12.933], [7.341, 9.453, 5.766], [5.682, 7.813, 24.356], [8.074, 9.562, 22.349], [2.874, 0.812, 24.304], [2.618, 0.644, 14.89], [5.353, 2.562, 22.545], [9.491, 0.809, 22.834], [5.681, 0.813, 24.357], [2.825, 9.563, 22.347], [3.069, 6.076, 20.27], [1.789, 2.478, 18.694], [6.926, 7.894, 17.951], [3.176, 2.275, 20.187], [0.298, 1.108, 19.112], [6.826, 9.562, 23.934], [0.749, 9.671, 18.942], [2.455, 9.365, 20.182], [4.24, 7.812, 22.83], [1.823, 5.013, 15.464], [1.286, 8.591, 17.187], [1.502, 7.372, 20.116], [0.714, 7.443, 15.594], [5.353, 6.062, 22.544], [2.824, 2.563, 22.347], [0.432, 0.809, 24.36], [2.824, 6.066, 22.348], [10.049, 1.612, 17.395], [8.122, 4.313, 24.308], [7.435, 6.054, 20.404], [1.577, 6.059, 23.935], [5.681, 4.313, 24.358], [0.102, 9.561, 22.547], [6.78, 3.394, 14.061], [6.827, 6.062, 23.935], [1.577, 2.56, 23.934], [3.026, 7.278, 16.476], [6.826, 2.561, 23.935], [0.432, 4.31, 24.362], [2.872, 4.312, 24.303], [4.619, 2.38, 18.726], [7.503, 2.108, 18.419], [8.074, 2.563, 22.35], [6.302, 9.721, 20.376], [8.161, 9.66, 19.537], [2.874, 7.813, 24.306], [9.49, 7.81, 22.835], [4.241, 4.313, 22.83], [6.708, 1.189, 20.76], [9.149, 4.48, 20.607], [3.961, 4.212, 20.655], [5.125, 4.392, 18.265], [0.102, 6.06, 22.548], [4.69, 6.302, 18.976], [7.154, 10.749, 16.23], [3.894, 7.942, 20.79], [0.101, 2.56, 22.55], [4.883, 7.794, 17.501], [1.399, 4.853, 20.233], [1.742, 0.806, 20.562], [0.434, 7.81, 24.359], [1.578, 9.559, 23.934], [9.49, 4.31, 22.836], [6.54, 7.765, 20.708], [8.123, 7.812, 24.309], [8.123, 0.811, 24.307], [9.408, 1.542, 20.458], [5.869, 1.286, 17.541], [4.241, 0.814, 22.832], [9.45, 0.391, 15.953], [5.352, 9.563, 22.544], [6.593, 4.229, 19.864], [8.074, 6.064, 22.35], [4.176, 0.502, 20.689], [5.887, 10.076, 14.94], [3.141, 4.524, 17.838], [0.16, 4.614, 17.945], [4.276, 10.588, 10.238], [9.065, 4.853, 11.328], [2.916, 3.795, 13.115], [3.091, 8.82, 11.802], [5.563, 9.989, 18.51], [4.326, 3.562, 11.747], [8.39, 6.129, 18.641], [-0.051, 5.789, 19.536], [7.093, 8.607, 13.166], [3.148, 8.914, 18.292], [7.778, 2.562, 20.19], [8.344, 2.261, 12.246], [6.767, 6.083, 14.111], [5.555, 5.787, 16.697], [9.302, 7.296, 20.507], [5.854, 4.682, 15.104], [0.075, 7.22, 18.183], [5.668, 8.415, 15.742], [8.698, 8.188, 18.521], [5.779, 3.303, 16.589], [1.959, 2.309, 15.945], [8.663, 10.246, 11.635], [9.424, 9.147, 17.066], [1.629, 3.757, 17.078]]}, "run_times": ["melt and quench of 2 cells with the learned potential PET-MAD, 64 runs (171 atoms): 2,475 to 5,397 s each on 4 vCPUs (AMD EPYC, Intel Xeon).", "r²SCAN relaxation, 128 runs (171 atoms): 139 to 2,448 s each on 16 vCPUs (AMD EPYC, Intel Xeon).", "HSE06 single point, 4 runs (171 atoms): 484 to 1,053 s each on 16 vCPUs (AMD EPYC, Intel Xeon)."]}